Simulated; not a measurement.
{"material": "GaN with Zn on 6.25% of the cation sites and compensating vacancies on 2.08% of the N sites, stress-free", "wanted": "its permittivity, stiffness and piezoelectric constants", "series": ["Wurtzites with 3 Zn on cation sites and 1 anion vacancy, in a cell of 48 formula units, stress-free: the host changes", "GaN with 3 X on cation sites and 1 anion vacancy, in a cell of 48 formula units, stress-free: the element X changes", "GaN with 3n Zn on cation sites and n anion vacancies, in a cell of 48 formula units, stress-free: the number n changes"], "method": "Plane-wave PAW DFT in our DFT code, at 0 K, in a neutral periodic cell of 48 formula units, Ga45Zn3N47, with a smooth cutoff centred at 570 eV (510 in HSE06). Structures were searched with the learned potential PET-MAD, and relaxed on the forces of r²SCAN+rVV10. The cations are in one fixed quasi-random arrangement. Vacancies and guest anions are on the lowest sites that a search of the stress-free phase found. The cell's a and c are relaxed, and it keeps its hexagonal shape. Values in r²SCAN, PBEsol, LDA and HSE06 are each relaxed again in that functional, on its own lattice. Gaps are between the last filled and the first empty level on four k-points that include Γ, after a search for lower electronic states. Optical permittivities and Born charges are by perturbation theory, on k-points that our DFT code refines. The ions' harmonic response, the stiffness and the Berry phases are by finite differences on a shifted 2×2×2 k-mesh, and in HSE06 on those four points.", "definitions": "Permittivities are relative and at fixed strain, stiffnesses are at fixed field, and piezoelectric constants are the proper ones. All are those of one domain, with no part from moving walls, hopping defects or a change of phase. Axis 3 is c, from a cation to the anion that it bonds along c, and the tensors are averaged about it. d33f = e33/C33 and e31f = e31 − e33·C13/C33 are a clamped film's, kt² = e33²/(e33² + ε₀·ε33·C33), and the sound speed is the longitudinal one at open circuit. The effective polar frequency is that at which one vibration with all the Born charges' strength would give the ions' part of the permittivity. The shifts are means along axis 3, for a field or a strain along it, and linearity is tested only there. Coordinations are Hoppe's effective ones.", "known_errors": ["Mean errors of r²SCAN+rVV10 against measurements at room temperature, with marks that were set beforehand: undoped wurtzites' stiffness, 5% on 15 values (mark 10%); undoped wurtzites' piezoelectric constants, 17% on 6 values (mark 20%); undoped wurtzites' static permittivity, 8% on 5 values (mark 15%); d33 in wurtzite alloys other than AlScN, 57% on 4 values (mark 30%), which misses; their gain in d33, 37% on 6 changes with doping (mark 50%); wurtzites' optical permittivity, 12% on 11 values (mark 10%) and 37% on 5 changes with doping (mark 50%), which misses.", "For GaN alone, the sizes were off by these amounts: static permittivity +0 to +1% (2 values); stiffness −2 to +5% (5 values); optical permittivity +1% (1 value).", "Most alloys' measured values are films' or resonators', and laboratories differ by up to about half, so that error may not all be the method's. Strained films, GaN's piezoelectric constants and hosts other than AlN, GaN and ZnO weren't checked against measurements.", "Against denser k-meshes, in three alloys, the semilocal permittivities, stiffnesses and e33 moved by 0.2% at most, and the shears' e by under 2%.", "In 8 polar cells VASP, along our DFT code's patterns of shifts, differed on average by 12.6% in the ions' part of ε33, 1.2% in e33 and 0.3% in C33.", "In 12 nitride alloys, the standard deviation between two or three quasi-random arrangements was 0 to 8% in e33, 1 to 12% in d33f and 0 to 5% in ε33."], "phases": {"wurtzite": {"static_permittivity_33": {"r²SCAN+rVV10": 10.65, "r²SCAN": 10.69, "PBEsol": 11.39, "LDA": 10.91, "HSE06": 10.18}, "static_permittivity_11": {"r²SCAN+rVV10": 9.8, "r²SCAN": 9.83, "PBEsol": 10.47, "LDA": 10.07, "HSE06": 9.34}, "optical_permittivity_33": {"r²SCAN+rVV10": 5.84, "r²SCAN": 5.79, "PBEsol": 6.42, "LDA": 6.21, "HSE06": 5.32}, "optical_permittivity_11": {"r²SCAN+rVV10": 5.66, "r²SCAN": 5.61, "PBEsol": 6.22, "LDA": 6.03, "HSE06": 5.17}, "e33_C_per_m2": {"r²SCAN+rVV10": 0.82, "r²SCAN": 0.76, "PBEsol": 0.78, "LDA": 0.84, "HSE06": 0.78}, "e31_C_per_m2": {"r²SCAN+rVV10": -0.42, "r²SCAN": -0.39, "PBEsol": -0.41, "LDA": -0.44, "HSE06": -0.39}, "e15_C_per_m2": {"r²SCAN+rVV10": -0.31, "r²SCAN": -0.28, "PBEsol": -0.29, "LDA": -0.32, "HSE06": -0.29}, "d33_pm_per_V": {"r²SCAN+rVV10": 3.0, "r²SCAN": 2.7, "PBEsol": 3.0, "LDA": 3.0, "HSE06": 2.8}, "d31_pm_per_V": {"r²SCAN+rVV10": -1.5, "r²SCAN": -1.4, "PBEsol": -1.5, "LDA": -1.6, "HSE06": -1.4}, "d15_pm_per_V": {"r²SCAN+rVV10": -3.5, "r²SCAN": -3.2, "PBEsol": -3.5, "LDA": -3.7, "HSE06": -3.2}, "d33f_pm_per_V": {"r²SCAN+rVV10": 2.2, "r²SCAN": 2.05, "PBEsol": 2.22, "LDA": 2.24, "HSE06": 2.11}, "e31f_C_per_m2": {"r²SCAN+rVV10": -0.63, "r²SCAN": -0.58, "PBEsol": -0.6, "LDA": -0.66, "HSE06": -0.59}, "thickness_coupling_kt2_percent": {"r²SCAN+rVV10": 1.9, "r²SCAN": 1.6, "PBEsol": 1.7, "LDA": 1.9, "HSE06": 1.8}, "C33_GPa": {"r²SCAN+rVV10": 373, "r²SCAN": 369, "PBEsol": 352, "LDA": 378, "HSE06": 372}, "C11_GPa": {"r²SCAN+rVV10": 335, "r²SCAN": 332, "PBEsol": 316, "LDA": 337, "HSE06": 338}, "C12_GPa": {"r²SCAN+rVV10": 131, "r²SCAN": 126, "PBEsol": 122, "LDA": 132, "HSE06": 128}, "C13_GPa": {"r²SCAN+rVV10": 95, "r²SCAN": 91, "PBEsol": 89, "LDA": 96, "HSE06": 93}, "C44_GPa": {"r²SCAN+rVV10": 87, "r²SCAN": 88, "PBEsol": 83, "LDA": 87, "HSE06": 91}, "sound_speed_along_c_km_per_s": {"r²SCAN+rVV10": 7.93, "r²SCAN": 7.91, "PBEsol": 7.72, "LDA": 7.89, "HSE06": 7.94}, "gap_eV": {"r²SCAN+rVV10": 1.1, "r²SCAN": 1.2, "PBEsol": 0.88, "LDA": 0.86, "HSE06": 2.07}, "lattice_constants_A": {"r²SCAN+rVV10": [3.189, 5.188], "r²SCAN": [3.197, 5.199], "PBEsol": [3.194, 5.199], "LDA": [3.164, 5.153], "HSE06": [3.199, 5.193]}, "what_explains_them_in_r²SCAN+rVV10": {"c_over_a": 1.627, "mean_u": 0.3761, "least_and_most_buckling_of_a_column_A": [0.48, 0.71], "volume_per_cation_site_A3": 22.85, "density_g_per_cm3": 6.043, "by_element": {"Ga": {"coordination": 3.9, "bond_A": 1.94, "bader_charge_e": 1.66, "born_charge_11_33_e": [2.6, 2.77], "shift_against_N_pm_per_MV_per_cm": 0.23, "shift_against_N_pm_per_percent_of_strain": 0.89}, "Zn": {"coordination": 3.6, "bond_A": 1.993, "bader_charge_e": 1.08, "born_charge_11_33_e": [1.95, 1.53], "shift_against_N_pm_per_MV_per_cm": 0.21, "shift_against_N_pm_per_percent_of_strain": 0.15}, "N": {"coordination": 4.0, "bond_A": 1.943, "bader_charge_e": -1.66, "born_charge_11_33_e": [-2.61, -2.75]}}, "vacancies'_and_guest_anions'_sites": [{"what": "anion vacancy", "bonded_sites": ["Ga", "Ga", "Ga", "Zn"], "nearest_dopant_A": 2.0}], "effective_polar_frequency_11_33_per_cm": [546, 533], "ions'_part_of_the_permittivity_33": {"linear": 4.81, "between fields of ±1 MV/cm": 4.81}, "with_the_ions_clamped": {"e33_C_per_m2": -0.82, "C33_GPa": 448}, "ions'_part_of_e33_C_per_m2": {"linear": 1.64, "between strains of ±0.5%": 1.64}}}}, "changes": {"from": "GaN, stress-free", "the wurtzite phase's static permittivity along c": {"r²SCAN+rVV10": 0.11, "r²SCAN": 0.06, "PBEsol": 0.2, "LDA": 0.21, "HSE06": -0.1, "methods_agree_on_the_sign": "no"}, "the wurtzite phase's e33, in C/m²": {"r²SCAN+rVV10": 0.03, "r²SCAN": 0.03, "PBEsol": 0.03, "LDA": 0.03, "HSE06": 0.01, "methods_agree_on_the_sign": "too close to tell"}, "the wurtzite phase's d33 with its plane clamped, in pm/V": {"r²SCAN+rVV10": 0.24, "r²SCAN": 0.23, "PBEsol": 0.26, "LDA": 0.26, "HSE06": 0.19, "methods_agree_on_the_sign": "yes"}, "the wurtzite phase's thickness coupling kt², in %": {"r²SCAN+rVV10": 0.3, "r²SCAN": 0.2, "PBEsol": 0.2, "LDA": 0.2, "HSE06": 0.2, "methods_agree_on_the_sign": "yes"}, "the wurtzite phase's C33, in GPa": {"r²SCAN+rVV10": -31, "r²SCAN": -30, "PBEsol": -30, "LDA": -31, "HSE06": -29, "methods_agree_on_the_sign": "yes"}}, "r²SCAN+rVV10_structure_of_the_wurtzite_phase": {"cell_A": [[9.568, 0.0, 0.0], [0.0, 11.048, 0.0], [0.0, 0.0, 10.376]], "fractional_positions": {"Ga": "0.0011 0.0008 0.0004; 0.1674 0.2505 0.9992; 0.0015 0.1672 0.2482; 0.1665 0.4166 0.2497; 0.0065 0.0032 0.4998; 0.1690 0.2511 0.4998; 0.0013 0.1676 0.7500; 0.1687 0.4163 0.7501; 0.0003 0.4992 0.0002; 0.1665 0.7502 0.0008; 0.9992 0.6665 0.2471; 0.1668 0.9162 0.2497; 0.9997 0.4975 0.5025; 0.1653 0.7505 0.4998; 0.0020 0.6643 0.7520; 0.1679 0.9175 0.7509; 0.3328 0.0008 0.9998; 0.4998 0.2507 0.0000; 0.3327 0.1668 0.2494; 0.5000 0.4154 0.2470; 0.4966 0.2443 0.5008; 0.3347 0.1657 0.7495; 0.3342 0.4991 0.0004; 0.4978 0.7507 0.9984; 0.3333 0.6667 0.2472; 0.4998 0.9166 0.2473; 0.3318 0.4991 0.5026; 0.4675 0.7684 0.5110; 0.3301 0.6638 0.7516; 0.4993 0.9207 0.7527; 0.6669 0.0010 0.0003; 0.8333 0.2493 0.9996; 0.6666 0.1664 0.2491; 0.8332 0.4154 0.2477; 0.6666 0.0006 0.5016; 0.8355 0.2448 0.5003; 0.6650 0.1678 0.7497; 0.8351 0.4163 0.7516; 0.6653 0.4976 0.9994; 0.8346 0.7513 0.9990; 0.8344 0.9179 0.2476; 0.6658 0.4674 0.5116; 0.8645 0.7677 0.5109; 0.6660 0.6664 0.7491; 0.8338 0.9208 0.7523", "Zn": "0.3305 0.0031 0.5010; 0.4966 0.4151 0.7528; 0.6661 0.6670 0.2181", "N": "0.0010 0.0013 0.1880; 0.1664 0.2511 0.1871; 0.0020 0.1674 0.4371; 0.1652 0.4182 0.4378; 0.0005 0.0007 0.6880; 0.1672 0.2501 0.6881; 0.0004 0.1670 0.9379; 0.1666 0.4172 0.9385; 0.9995 0.4997 0.1886; 0.1660 0.7490 0.1884; 0.9968 0.6634 0.4375; 0.1613 0.9120 0.4357; 0.0002 0.4994 0.6892; 0.1649 0.7506 0.6878; 0.9999 0.6662 0.9385; 0.1660 0.9161 0.9395; 0.3326 0.0004 0.1881; 0.5001 0.2483 0.1886; 0.3318 0.1719 0.4343; 0.4984 0.4171 0.4368; 0.3330 0.9987 0.6944; 0.5003 0.2445 0.6854; 0.3333 0.1671 0.9388; 0.4996 0.4166 0.9452; 0.3327 0.5000 0.1898; 0.4933 0.7528 0.1860; 0.3323 0.6658 0.4371; 0.5096 0.9134 0.4339; 0.3276 0.5030 0.6863; 0.4987 0.7506 0.6895; 0.3321 0.6664 0.9382; 0.5008 0.9172 0.9397; 0.6674 0.0001 0.1881; 0.8341 0.2487 0.1880; 0.6674 0.1660 0.4376; 0.8345 0.4141 0.4373; 0.6676 0.9995 0.6889; 0.8336 0.2501 0.6880; 0.6668 0.1667 0.9380; 0.8337 0.4163 0.9385; 0.6675 0.4941 0.1891; 0.8392 0.7539 0.1875; 0.8343 0.9195 0.4375; 0.6732 0.5039 0.6858; 0.8342 0.7518 0.6892; 0.6669 0.6669 0.9376; 0.8339 0.9176 0.9386"}}, "run_times": ["one phase's search with PET-MAD, and its r²SCAN+rVV10 relaxations in our DFT code, 2 runs (95 atoms): 524 to 826 s each on 8 vCPUs (Intel Xeon).", "r²SCAN+rVV10 relaxations and responses to fields and strains, for 1 phase, in our DFT code (95 atoms): 4,363 s on 16 vCPUs (AMD EPYC).", "the phases relaxed again in r²SCAN, in our DFT code, with steps from PET-MAD (95 atoms): 51 s on 8 vCPUs (AMD EPYC).", "r²SCAN relaxations and responses to fields and strains, for 1 phase, in our DFT code (95 atoms): 72 s on one H100.", "the phases relaxed again in PBEsol, in our DFT code, with steps from PET-MAD (95 atoms): 109 s on 8 vCPUs (Intel Xeon).", "PBEsol relaxations and responses to fields and strains, for 1 phase, in our DFT code (95 atoms): 66 s on one H100.", "the phases relaxed again in LDA, in our DFT code, with steps from PET-MAD (95 atoms): 38 s on 8 vCPUs (AMD EPYC).", "LDA relaxations and responses to fields and strains, for 1 phase, in our DFT code (95 atoms): 60 s on one H100.", "HSE06 relaxations and responses to fields and strains, for 1 phase, in our DFT code (95 atoms): 188 s on one H100."]}